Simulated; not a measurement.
{"formula": "C16H14N2O3S", "space_group": "P-1", "property": "relaxed structure and formation energy", "method": {"name": "r²SCAN+rVV10", "program": "dft", "known_error": "On molecular and organic crystals with hydrogen in our tests, none with a Hubbard U, it put 14 formation energies 0.1 eV per atom below their measured enthalpies, and made volumes 5% too small, on average. Its competing phases and elements may have used any of our builds. Put on one zero, their energies agreed within 0.13 meV per atom in nine of ten, but about one magnetic run in fifty ended in another state."}, "notes": ["The hull is built from a list of measured and predicted phases of these elements, in the same method. Most of those were relaxed by a learned potential and then loosely by DFT, which in a few left the potential's cell as it was.", "The formation energy leaves out zero-point energy, which matters with so much hydrogen, and in our tests those of compounds rich in N–H bonds lay 0.06 to 0.19 eV per atom below their measured enthalpies.", "The cohesive energy is relative to free atoms, and not to free molecules.", "An organic compound can lie far above the hull and still keep, since its bonds change only over high barriers.", "The groups are judged by their atoms' distances, and leave out bonds to metals.", "A label such as C1 counts that element's sites, in the structure's order.", "The formation energy is relative to graphite, H₂ molecules, O₂ molecules, N₂ molecules and orthorhombic S₈.", "Our list of phases has no other structure of this formula, so none was compared.", "In a crystal of molecules, the gap in r²SCAN+rVV10 was typically 35 to 45% narrower than by G₀W₀ in our tests."], "structure": {"cell": {"a": 8.141, "b": 8.422, "c": 11.519, "alpha": 94.23, "beta": 113.63, "gamma": 105.11}, "sites": [["C", "2i", 0.0264, 0.3943, 0.2669], ["C", "2i", 0.04, 0.4955, 0.6798], ["C", "2i", 0.0602, 0.6801, 0.3609], ["C", "2i", 0.1424, 0.2702, 0.5573], ["C", "2i", 0.1911, 0.4535, 0.2539], ["C", "2i", 0.2037, 0.5526, 0.6585], ["C", "2i", 0.2238, 0.7355, 0.34], ["C", "2i", 0.2549, 0.4435, 0.5982], ["C", "2i", 0.2907, 0.6258, 0.2913], ["C", "2i", 0.2893, 0.0885, 0.8123], ["C", "2i", 0.3188, 0.8396, 0.0684], ["C", "2i", 0.3022, 0.2801, -0.0041], ["C", "2i", 0.3753, 0.0171, 0.7505], ["C", "2i", 0.4077, 0.7668, 0.0094], ["C", "2i", 0.3966, 0.1996, 0.9321], ["C", "2i", 0.4287, 0.9463, 0.1889], ["H", "2i", 0.0508, 0.7392, 0.7601], ["H", "2i", 0.1235, 0.0369, 0.4689], ["H", "2i", 0.1667, 0.8123, 0.0232], ["H", "2i", 0.1372, 0.0605, 0.7668], ["H", "2i", 0.2461, 0.3679, 0.2175], ["H", "2i", 0.2076, 0.3376, 0.9288], ["H", "2i", 0.214, 0.186, 0.0253], ["H", "2i", 0.2859, 0.6846, 0.6885], ["H", "2i", 0.3033, 0.2081, 0.4754], ["H", "2i", 0.2924, 0.9365, 0.6553], ["H", "2i", 0.3234, 0.6808, 0.9169], ["H", "2i", 0.3765, 0.4863, 0.5779], ["H", "2i", 0.4214, 0.6741, 0.2826], ["H", "2i", 0.406, 0.3762, 0.0809], ["O", "2i", 0.1256, 0.9958, 0.1873], ["O", "2i", 0.3287, 0.9066, 0.3805], ["O", "2i", 0.4384, 0.1846, 0.3522], ["N", "2i", 0.0089, 0.7898, 0.4209], ["N", "2i", 0.1913, 0.1638, 0.4945], ["S", "2i", 0.3196, 1.0217, 0.2734]], "relaxed_in": "r²SCAN+rVV10", "before_relaxation": {"source": "a measured one from the Crystallography Open Database", "space_group": "P-1", "cell": {"a": 8.334, "b": 8.636, "c": 11.805, "alpha": 96.35, "beta": 110.23, "gamma": 106.9}, "sites": [["C", "2i", 0.0182, 0.3856, 0.2786], ["C", "2i", 0.0471, 0.5029, 0.6719], ["C", "2i", 0.0518, 0.6708, 0.3626], ["C", "2i", 0.149, 0.2722, 0.5601], ["C", "2i", 0.1782, 0.4415, 0.2628], ["C", "2i", 0.2086, 0.5551, 0.6492], ["C", "2i", 0.2135, 0.7224, 0.341], ["C", "2i", 0.2598, 0.4443, 0.5955], ["C", "2i", 0.2769, 0.6115, 0.2951], ["C", "2i", 0.3115, 0.1048, 0.8215], ["C", "2i", 0.3155, 0.8257, 0.0689], ["C", "2i", 0.3187, 0.2782, 0.0108], ["C", "2i", 0.3957, 0.0393, 0.7572], ["C", "2i", 0.4034, 0.7621, 0.0067], ["C", "2i", 0.4104, 0.205, 0.9408], ["C", "2i", 0.4171, 0.9244, 0.1875], ["H", "2i", 0.048, 0.724, 0.743], ["H", "2i", 0.137, 0.039, 0.477], ["H", "2i", 0.184, 0.796, 0.03], ["H", "2i", 0.189, 0.092, 0.781], ["H", "2i", 0.217, 0.366, 0.236], ["H", "2i", 0.2387, 0.3244, 0.9573], ["H", "2i", 0.2492, 0.1925, 0.0382], ["H", "2i", 0.278, 0.669, 0.671], ["H", "2i", 0.29, 0.204, 0.487], ["H", "2i", 0.324, 0.974, 0.675], ["H", "2i", 0.331, 0.692, 0.927], ["H", "2i", 0.359, 0.476, 0.576], ["H", "2i", 0.391, 0.659, 0.287], ["H", "2i", 0.4099, 0.3642, 0.0815], ["O", "2i", 0.124, 0.9642, 0.1955], ["O", "2i", 0.3194, 0.894, 0.3769], ["O", "2i", 0.4218, 0.164, 0.3446], ["N", "2i", 0.0015, 0.7852, 0.4181], ["N", "2i", 0.1992, 0.1621, 0.5034], ["S", "2i", 0.3096, 0.9986, 0.2734]]}}, "values": {"formation_energy_eV_per_atom": -0.167, "energy_above_hull_meV_per_atom": 215, "cohesive_energy_eV_per_atom": 5.09, "band_gap_eV": 2.79, "gap_is_direct": true, "least_direct_gap_eV": 2.79, "density_g_per_cm3": 1.53, "volume_Å3_per_atom": 9.5, "magnetic_order": "none", "covalent_groups_of_non_metals_per_formula_unit": {"C16H14N2O3S": 1}, "dimensions_of_bonding": 0, "is_polar": false, "nearest_neighbours_Å": {"H–N": 1.01, "C–H": 1.08, "C–N": 1.33, "C–C": 1.36, "C–O": 1.4, "O–S": 1.43}, "neighbours": {"C1, C5, C6, C8, C9, C10, C11, C13 and C14": "1 H at 1.08 to 1.09 Å and 2 C at 1.36 to 1.43 Å (C–C–C 119 to 121°)", "C2 and C15": "3 C at 1.40 to 1.50 Å", "C3": "1 N at 1.36 Å and 2 C at 1.41 and 1.43 Å", "C4": "2 N at 1.33 and 1.34 Å and 1 C at 1.43 Å", "C7": "2 C at 1.38 and 1.41 Å and 1 O at 1.40 Å", "C12": "3 H at 1.09 Å and 1 C at 1.50 Å", "C16": "2 C at 1.39 and 1.40 Å (121° apart) and 1 S at 1.74 Å", "H1, H3, H4, H5, H6, H7, H8, H10, H11, H12, H13 and H14": "1 C at 1.08 to 1.09 Å", "H2": "1 N at 1.02 Å, facing 1 N at 1.98 Å (N–H···N 176°)", "H9": "1 N at 1.01 Å, facing 1 O at 2.14 Å (N–H···O 148°)", "O1 and O3": "1 S at 1.43 to 1.44 Å", "O2": "1 C at 1.40 Å and 1 S at 1.62 Å (C–O–S 119°)", "N1": "2 C at 1.33 and 1.36 Å (118° apart)", "N2": "2 H at 1.01 and 1.02 Å (118° apart) and 1 C at 1.34 Å", "S": "3 O (1 at 1.43, 1 at 1.44 and 1 at 1.62 Å, the nearest two 120° apart) and 1 C at 1.74 Å"}, "lowest_mixture_of_other_formulas": [{"formula": "C", "share_of_atoms": 0.444}, {"formula": "(NH4)2S", "space_group": "Fm-3m", "share_of_atoms": 0.306, "formation_energy_eV_per_atom": -0.377, "structure_is_from": "OQMD"}, {"formula": "H2O", "space_group": "R-3", "share_of_atoms": 0.25, "formation_energy_eV_per_atom": -1.067, "structure_is_from": "the Materials Project"}], "energy_above_that_mixture_meV_per_atom": 215}, "measured": ["Measured at 299 K: a = 8.334 Å, b = 8.636 Å, c = 11.805 Å, α = 96.35°, β = 110.23° and γ = 106.90° (Acta Crystallographica E, 2007; COD 2211985). The relaxed volume is 7.7% smaller. In the measured cell, the relaxed fractional coordinates put every atom but H within 0.30 Å of its measured place, and every H within 0.40 Å. A measured place of H is often rough, above all where it was found with X-rays, which hardly see H and put it too near the atom that it is bonded to."], "notes_on_the_results": {"notes": ["DFT reaches this structure both by itself and after a learned potential has taken the relaxation's first steps. No distortion of lower symmetry was looked for, except any that an order of spins or orbitals brings, so the crystal may be unstable against one.", "Its volume ends 8% smaller than in the measured structure from which it began. The calculation leaves out thermal and zero-point expansion.", "The strongest bonds, judged by their lengths, form separate C₁₆H₁₄O₃N₂S groups, and the shortest contact between those is H–N at 1.98 Å. Between atoms other than H it is O–O at 2.96 Å.", "No moments survive from a start with parallel spins.", "The band gap is direct, at the zone-boundary point k = (0, 0.5, −0.5). Here k is in the reciprocal axes of the conventional cell."]}, "run_times": {"relaxation_and_ground_state": ["The learned potential PET-MAD, first guess at the structure, which DFT may not use (72 atoms): 48 s on 4 vCPUs (AMD EPYC).", "r²SCAN+rVV10 single point, 2 runs (72 atoms, 18 k-points, spin-polarised): 12 to 13 s each on 16 vCPUs (AMD EPYC).", "r²SCAN+rVV10 relaxation, 5 runs (72 atoms): from 26 s (18 k-points, 2 steps) to 88 s (18 k-points, 14 steps) on 16 vCPUs (Intel Xeon), summing to 4.3 min.", "r²SCAN+rVV10 single point with band energies, 2 runs (72 atoms, 18 k-points): 25 s (bands at 22 k-points) and 74 s (bands at 95 k-points) on 16 vCPUs (Intel Xeon).", "Together these used 1.7 vCPU-hours."]}}